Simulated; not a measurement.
{"formula": "Fe3O2F4", "space_group": "Pm", "property": "refractive index and optical absorption", "method": {"name": "r²SCAN+U by independent particles, moved to HSE06's gap, without excitons, local fields, phonons or spin–orbit coupling", "program": "dft", "known_error": "We have no test on magnets, and in our tests on 54 other crystals with direct gaps over 1.2 eV, it missed the refractive index measured below the gap by 3% on average."}, "notes": ["In a magnet one shift for all transitions is crude, and those within an ion's own shell, which colour many such crystals, are missing.", "The onsets share the error of HSE06's gap. In our tests on 44 magnetic insulators of 3d metals, HSE06 missed the measured gap, mostly an edge of absorption, by 0.7 eV on average, and was usually too wide.", "Coordinates of k are in the reciprocal axes of the conventional cell.", "The remaining notes are on the crystal's structure and ground state.", "In our tests on five chlorides and bromides, the gap in r²SCAN with a U was up to 1.5 eV too narrow. We have tested no fluoride, whose gap may be several eV too narrow.", "r²SCAN+U can choose the wrong magnetic order, or give one to a crystal that really has none."], "caution": "Some of these results are doubtful; see the notes after them.", "values": {"refractive_index_at_long_wavelengths": 1.93, "electronic_permittivity": 3.74, "refractive_index_at_589_nm": 2.12, "refractive_index_at_589_nm_by_polarisation": {"at 35° from a": 1.91, "at 36° from c": 2.14, "along b": 2.29}, "birefringence_at_long_wavelengths": 0.197, "birefringence_at_589_nm": 0.383, "abbe_number": null, "onset_of_direct_absorption_at_1_per_μm_eV": 2.14, "onset_above_band_gap_eV": 0.65, "onset_of_direct_absorption_at_10_per_μm_eV": 2.83, "direct_absorption_at_589_nm_per_μm": 0.27, "efficiency_of_an_ideal_solar_cell_0.5_μm_thick_by_direct_absorption_percent": 9.0}, "structure": {"cell": {"a": 4.668, "b": 9.373, "c": 4.689, "beta": 90.69}, "sites": [["Fe", "1a", 0, 0, 0], ["Fe", "1b", 0.4565, 0.5, 0.5021], ["Fe", "2c", 0.0063, 0.3244, 0.9533], ["Fe", "2c", 0.4479, 0.1772, 0.456], ["O", "2c", 0.1779, 0.1562, 0.1704], ["O", "2c", 0.2944, 0.3332, 0.6604], ["F", "1a", 0.2802, 0, 0.6658], ["F", "1a", 0.6695, 0, 0.2729], ["F", "1b", 0.1968, 0.5, 0.1698], ["F", "1b", 0.7897, 0.5, 0.762], ["F", "2c", 0.6832, 0.3344, 0.2668], ["F", "2c", 0.7708, 0.1493, 0.7549]], "relaxed_in": "r²SCAN+U (U = 2.5 eV on Fe)", "starting_structure": "a calculated one from the Materials Project"}, "ground_state": {"method": "r²SCAN+U", "program": "dft", "energy_above_hull_meV_per_atom": 40, "magnetic_order": "ferrimagnetic"}, "notes_on_the_results": {"notes": ["Every transition is moved up by 0.60 eV, which makes the least direct gap 1.89 eV, as in HSE06. The band gap in HSE06 is 1.49 eV, and without a phonon or the flip of a spin nothing is absorbed between the two.", "The transition across r²SCAN+U's least direct gap, at the zone-boundary point k = (0.5, 0, −0.5), is forbidden or nearly so: its Kane energy 2|p|²/m is under 0.01 eV. No transition at that point up to 3.0 eV higher has a mean Kane energy of 1 eV.", "Some polarisation reaches 1 per μm at 2.12 eV, but from 2.34 to 2.58 eV none does, and only at 2.71 eV do they all. The first polarisation lies along b and the last at 39° from c, 90° apart. In between, the strongest absorption falls back to 0.00 per μm, at 2.40 eV.", "Up to 9 eV, the mean ε₂, smoothed by 0.1 eV, has 6 peaks, of which the lowest in energy and the most prominent are 0.21 at 2.2 eV, 2.8 at 3.1 eV, 2.8 at 4.4 eV and 3.0 at 6.9 eV.", "Light of 589 nm lies above the direct gap, so the index there is the real part of a complex one, which we haven't tested and which can change fast with the wavelength. The mean index rises by 0.1822 from 656 to 486 nm, for an Abbe number of 6.2, which doesn't count, since the crystal absorbs at or near those wavelengths.", "Sunlight (AM1.5G) offers 29.2 mA/cm² above the band gap of 1.49 eV, of which a film 500 nm thick on a mirror, with no reflection at its front, absorbs 8.4 by direct transitions. With only the radiative loss of a perfect absorber with that gap, a film's efficiency would be 9.0%.", "A weaker band lies below the main absorption, and the onset at 1 per μm may be either's."]}, "run_times": {"this_property": ["HSE06 single point with band energies (18 atoms, 48 k-points, bands at 4 k-points, spin-polarised): 2.2 min on 16 vCPUs (Intel Xeon).", "r²SCAN+U single point with independent-particle optics (18 atoms, 224 k-points, 112-point k-mesh for the optics, 167 bands, k·p interpolation between the k-points, spin-polarised): 4.0 min on 16 vCPUs (Intel Xeon).", "r²SCAN+U single point with independent-particle optics (18 atoms, 224 k-points, 1 k-point for the optics, 53 empty bands, spin-polarised): 4.5 min on 16 vCPUs (Intel Xeon).", "Together these used 2.9 vCPU-hours."]}}